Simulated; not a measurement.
{"formula": "Sr3Al3Si2", "space_group": "Cmcm", "property": "optical response and colour of a metal", "method": {"name": "r²SCAN", "program": "dft", "known_error": "In our tests on 21 metals, its reflectance near 633 nm missed the measured one by 4 percentage points in the median, but by 19 to 28 in copper, TiN and AuAl₂, and in an earlier test by 38 in VN."}, "notes": ["The spectrum is that of independent particles, without local fields or spin–orbit coupling. The free electrons' damping isn't calculated, but taken as 0.1 eV. The transitions between bands are smeared by 0.1 eV, and their lifetimes, which would smooth peaks and dips, are left out.", "A reflectance is a flat surface's at normal incidence, and the colour is that of its mirror reflection in daylight. They and ε are means over polarisations. The film is free-standing and has that mean ε, and the sunlight is AM1.5G. The sphere is far smaller than the wavelength, and a value for a range is a mean over photon energy. The dip is the lowest clear local minimum from 390 to 750 nm, and its place is only rough.", "The lowest plasmon is taken as the first energy at which ε₁ rises through zero with an ε₂ under 2, or under 5 if that zero is sharp. The strongest peak of energy loss can lie far higher. Over 8 eV ε₁ often grazes zero, so the plasmon can be many eV wide, and another zero could have counted. Its energy hasn't been tested against measurement."], "structure": {"cell": {"a": 4.216, "b": 12.285, "c": 16.567}, "sites": [["Sr", "4c", 0, 0.0357, 0.25], ["Sr", "8f", 0, 0.3402, 0.0936], ["Al", "4c", 0, 0.7545, 0.25], ["Al", "8f", 0, 0.0677, 0.0567], ["Si", "8f", 0, 0.3638, 0.6196]], "relaxed_in": "r²SCAN", "starting_structure": "a calculated one from the Alexandria database"}, "values": {"unscreened_plasma_energy_of_free_electrons_eV": 2.35, "least_unscreened_plasma_energy_over_polarisations_eV": 1.18, "polarisation_of_plasmon_and_onset": "along a", "lowest_plasmon_eV": 12.15, "interband_onset_eV": null, "reflectance_percent": {"450 nm": 46, "550 nm": 43, "633 nm": 43, "650 nm": 43}, "permittivity_at_633_nm": {"ε1": 6.1, "ε2": 14}, "dip_in_reflectance": {"wavelength_nm": 740, "reflectance_percent": 42}, "interband_ε2": {"0.5 eV": 14, "0.75 eV": 21, "1 eV": 23, "1.25 eV": 17, "1.5 eV": 14, "2 eV": 14, "3 eV": 13, "5 eV": 5.8}, "colour_CIELAB": {"L*": 72, "a*": 0, "b*": -3, "C*": 3}, "sunlight_absorbed_by_an_opaque_piece_percent": 54, "daylight_through_a_10_nm_film_percent": 31, "width_of_hyperbolic_range_eV": 0.26, "absorption_of_a_small_sphere_in_water_um2_per_um3": {"400 to 700 nm": 15, "700 to 1350 nm": 6.4}, "mean_interband_ε2_from_800_to_2500_nm": 19}, "ground_state": {"method": "r²SCAN", "program": "dft", "energy_above_hull_meV_per_atom": 45, "magnetic_order": "none"}, "notes_on_the_results": {"notes": ["The free electrons' plasma energy is 2.35 eV (3.3 along a, 2.0 along b and 1.2 along c). The plasmon is given for light polarised along a, where the crystal conducts best. That polarisation's ε₁ first rises through zero at 0.87 eV, but with an ε₂ of 12 that is too damped to count as a plasmon. The lowest zero that is sharp, or has little loss, is the plasmon at 12.15 eV.", "Up to 8 eV, the mean ε₂ of the transitions between bands has local peaks of 23 at 1.0 eV and 15 at 2.5 eV. For light polarised along a, the ε₂ of the transitions between bands is already over 1 at 0.3 eV, the lowest energy that is looked at, so no onset is given. A clear window, in which it stays under 1 just above the plasmon, is looked for only where the plasmon lies under 5 eV.", "At 633 nm, depending on the polarisation, it reflects 48% along a, 38% along b and 44% along c, a contrast of 10 points.", "The absorption of a small sphere of it in water has no strong, clear peak between 0.5 and 5 eV, but rises to 94 μm² per μm³ by 5 eV. The sphere's plasmon needs ε₁ near −3.5 and a small ε₂.", "From 0.3 eV, the lowest energy that is looked at, to 0.56 eV the crystal is hyperbolic: ε₁ is negative for one polarisation and positive for another, and in both larger in size than ε₂. The loss matters least at 0.36 eV, where ε is −67 + 32i along a, −8.0 + 21i along b and 31 + 14i along c. Its upper end is set by the negative ε₁, and just beyond it ε is −15 + 16i along a."]}, "run_times": {"this_property": ["r²SCAN single point with independent-particle optics (16 atoms, 180 k-points, 197 bands, k·p interpolation between the k-points): 61 s on 16 vCPUs (AMD EPYC)."]}}